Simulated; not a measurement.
{"formula": "Pb2Zr3S8", "space_group": "C2/m", "property": "electric field gradients and quadrupole couplings", "method": {"name": "r²SCAN+rVV10", "program": "dft", "known_error": "In our tests on 74 crystals, 83 quadrupole couplings of various elements lay typically 10% from the measured ones, and within 25% four times in five, though small ones can be far off."}, "notes": ["The gradients are for atoms at rest. Vzz is the tensor's principal value of largest size. A coupling is the size of eQVzz/h, for the isotope's tabulated quadrupole moment Q (Stone, IAEA, INDC(NDS)-0833, 2021). A site's number counts its element's sites in the structure's order.", "Spin–orbit coupling is left out, which can move the gradients at and beside Pb. In our tests it moved some heavy elements' by next to nothing, and Bi's in Bi₂Se₃ by over half.", "We haven't compared a gradient at Pb with measurement, so the known error doesn't cover it."], "caution": "Some of these results are doubtful; see the notes after them.", "structure": {"cell": {"a": 14.096, "b": 7.501, "c": 6.518, "beta": 108.08}, "sites": [["Pb", "4i", 0.2667, 0, 0.8384], ["Zr", "2a", 0, 0, 0], ["Zr", "4h", 0, 0.2609, 0.5], ["S", "4i", 0.1045, 0, 0.3988], ["S", "4i", 0.3855, 0, 0.5468], ["S", "8j", 0.108, 0.2354, 0.8976]], "relaxed_in": "r²SCAN+rVV10", "starting_structure": "a calculated one from the Alexandria database"}, "values": {"sites": {"Pb": {"Vzz_1e21_V_per_m2": 9.69, "asymmetry": 0.95}, "Zr1": {"Vzz_1e21_V_per_m2": 2.61, "asymmetry": 0.78, "isotope": "91Zr", "quadrupole_coupling_size_MHz": 11.1, "highest_NQR_line_MHz": 3.05}, "Zr2": {"Vzz_1e21_V_per_m2": 2.09, "asymmetry": 0.52, "isotope": "91Zr", "quadrupole_coupling_size_MHz": 8.92, "highest_NQR_line_MHz": 2.55}, "S1": {"Vzz_1e21_V_per_m2": -1.24, "asymmetry": 0.22, "Vzz_axis": "at 72° to its shortest bond (to Zr)", "isotope": "33S", "quadrupole_coupling_size_MHz": 2.08, "highest_NQR_line_MHz": 1.05}, "S2": {"Vzz_1e21_V_per_m2": 3.25, "asymmetry": 0.75, "Vzz_axis": "at 52° to its shortest bond (to Zr)", "isotope": "33S", "quadrupole_coupling_size_MHz": 5.46, "highest_NQR_line_MHz": 2.97}, "S3": {"Vzz_1e21_V_per_m2": -2.74, "asymmetry": 0.63, "Vzz_axis": "at 34° to its shortest bond (to Zr)", "isotope": "33S", "quadrupole_coupling_size_MHz": 4.6, "highest_NQR_line_MHz": 2.45}}}, "ground_state": {"method": "r²SCAN+rVV10", "program": "dft", "energy_above_hull_meV_per_atom": 35, "magnetic_order": "none"}, "notes_on_the_results": {"notes": ["By Löwdin's projections, S1's p orbital along the axis of Vzz holds 1.61 electrons, and the two across it 1.57 each on average; S2's p orbital along the axis of Vzz holds 1.49 electrons, and the two across it 1.60 each on average; S3's p orbital along the axis of Vzz holds 1.61 electrons, and the two across it 1.55 each on average. These counts move charge from anions to cations, so they compare only between sites with like neighbours, and to about 0.03 electron. In our tests an imbalance of under 0.2 electron followed the gradient poorly.", "Where the asymmetry is near 1, Vzz's sign and axis say little.", "The remaining notes are on the crystal's structure and ground state.", "Spin–orbit coupling narrows the gap in r²SCAN+rVV10 little, if at all. In our tests on such compounds of Pb, Bi or Po, that gap was typically 20 to 30% narrower than HSE06's, which may itself be too wide."]}, "run_times": {"this_property": ["r²SCAN+rVV10 single point with electric field gradients (13 atoms, 135 k-points): 13 s on 16 vCPUs (Intel Xeon).", "r²SCAN+rVV10 single point (13 atoms, 135 k-points): 13 s on 16 vCPUs (Intel Xeon).", "Together these used 6.9 vCPU-minutes."]}}